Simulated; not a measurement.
{"film": "amorphous HfSiO₄", "gas": "CH₃OH", "bond": "Si–O", "reaction": "Si–O + CH₃OH → Si–OCH₃ + H–O", "method": "Plane-wave PAW DFT in VASP 6.6.1, at Γ, in fixed periodic cells with one molecule and no spin. The learned potential PET-MAD, with D3(BJ), proposed paths from each bond's roomiest sides, chose the bonds that DFT repeats, and chose the optimiser's steps. r²SCAN+rVV10 converged every minimum and saddle on its own forces at 400 eV, and relaxed down both sides of each saddle. Vibrations, and the energies that an outcome or a doubt quotes, are also at those settings. The other energies are single points at those structures, at 600 eV and with harder PAW datasets for most non-metals, in r²SCAN+rVV10, r²SCAN, rev-vdW-DF2 and PBE0-D3(BJ), of which the last three may prefer other structures. The top and the products were also tried as a triplet and with opposed spins, in r²SCAN+rVV10.", "cells": "The film is modelled by 6 periodic cells, with no surface, which were chosen from 8 for a low energy, a wide gap and few dangling bonds. First the learned potential PET-MAD-S 1.6 quenched them from the melt at a median of about 70 K/ps, with springs to keep hot anions from pairing. r²SCAN, in an earlier build of our DFT code, then aged each by keeping whichever of over 100 local disturbances lowered it, and r²SCAN+rVV10 relaxed it to zero stress. This record uses 3 of them, with their atoms relaxed again in VASP.", "atoms_in_a_cell": {"Hf": 18, "O": 72, "Si": 18}, "check_against_measurements": "These reactions missed our check against the literature, which is thin, and covers only H₂O and H₂ at Si–O, Ge–O, Si–Si and Si–N. With zero-point energies, r²SCAN+rVV10's lowest energies of reaction were 0.5 to 1.6 eV under four measured enthalpies, in silica, a sodium silicate and amorphous silicon, with one sign right. That mean error of 1.1 eV, or 530% of their size, misses both our first mark of 35% and the looser 0.3 eV that replaced it. Looking afterwards, we found each measured value between our lowest and typical ones, so these quickly made cells' most strained bonds are probably weaker than those that such measurements see. Only two of three measured orders were right, as H₂ came out harder to free from silicon than from its nitride. Two barriers met their mark of 25% on average, which says little: H₂'s release from silicon was 36% too high, and SiO₂'s typical barrier for H₂O matched a value that a model only extrapolates from the growth of cracks.", "known_errors": "In 14 such reactions of small molecules, all four functionals put the top too low against CCSD(T), by 0.16 to 0.23 eV on average (12 to 18%). So their agreement doesn't bound the error, and a rate may be 10³ to 10⁴ times too high at 25 °C, though tunnelling would raise the true one. Their energies of reaction were 0.03 to 0.05 eV off (4 to 8%). At 26 bonds in films, none of them a sulphide or selenide, our second DFT code agreed in r²SCAN+rVV10 to about 0.01 eV (1 to 2%). So did a 2×2×2 mesh, but for In₂O₃ and silicon's Si–Si, where it was 0.05 to 0.08 eV higher (3 to 13%). The search can miss the molecule's lowest pose near a bond, which leaves a barrier too low. The rest is by the learned potential. In a cell twice as wide, tops moved by 0.05 eV on average (3%) and products by 0.08 eV (13%), mostly down. The choice of random bonds leaves a typical value unsure by about 0.2 eV (11% of a top, and 27% of an energy of reaction), and a lowest value depends on these cells' few most strained bonds. The search is less sure in a film with a metal. In three of six such cases, twice the effort found a top or products 0.3 to 0.4 eV lower (about half the lowest values' mean size). It moved medians by up to 0.4 eV (45% of their mean size) for H₂O, and by up to 1.9 eV (160%) for HBr in Al₂O₃, so a large molecule's typical values in a dense film mean little.", "definitions": "The molecule H–Y splits across one of the film's bonds M–X, to give M–Y and X–H. Here M is Si, X is O, and Y is the molecule's O. In a silicate X may have no second Si, so that the reaction there cuts no bridge between two Si. Energies over the free gas include the strain of making room in a cell of fixed volume, which a surface would spare, and which can outweigh the bonds' own energies in a dense film or for a large molecule. The molecule reacts alone, inside the film. A second molecule, a surface, a charge or a radical can lower the barrier greatly. Other reactions, as where H goes to an atom that isn't bonded to M, weren't searched, and may be easier or end lower. These products too may lie lower once they have moved further apart. The top is the path's highest saddle, and the barrier counts from the lowest minimum found before it, which is usually the intact molecule near the bond or bound to M. Its way through the film to that minimum isn't included, and may be the slower step. The potential also proposed other forms of the molecule and of the products near the path's two ends, and the ways between those and the path weren't followed. The energy of reaction is that of the products' lowest form found. Where the film relaxed lower once the gas was taken away, energies count from that. Rates are for one bond, by harmonic transition-state theory, with no tunnelling or back reaction. Only the molecule, M, X and X's own H vibrate, none more softly than 60 cm⁻¹. A prefactor goes with the barrier as given, and so holds the zero-point term. The rate at 1 bar is the rate once there times the chance that a molecule is there, in equilibrium with an ideal gas, and free energies have each gas at 1 bar. The film needn't last at these temperatures.", "search": "The cells have 217 such bonds. The potential searched 24 at random, and 24 more whose tops or products were their cell's lowest in a quicker look at the rest. At the random ones it found a saddle at 22 and products that didn't last at 2. Those counts aren't DFT's. At each bond with a barrier the potential then tried eight more poses of the intact molecule, and any in which the film had moved far or settled was passed over. DFT relaxed the lowest if it looked likely to add at least 0.08 eV and a tenth to the barrier, beyond any lasting change of the film at the path's start. ", "summary_eV": {"the lowest top over the free gas": {"r²SCAN+rVV10": 0.3, "r²SCAN": 0.75, "rev-vdW-DF2": 0.44, "PBE0-D3(BJ)": 0.39, "note": "Of the 7 bonds studied, the molecule splits at another bond first at 1. M and X stay bonded."}, "the barrier at the bond with the lowest top": {"r²SCAN+rVV10": 1.65, "r²SCAN": 1.61, "rev-vdW-DF2": 1.55, "PBE0-D3(BJ)": 1.58, "note": "Of the 7 bonds studied, the molecule splits at another bond first at 1. M and X stay bonded."}, "the lowest energy of reaction": {"r²SCAN+rVV10": -1.06, "r²SCAN": -0.59, "rev-vdW-DF2": -0.76, "PBE0-D3(BJ)": -0.93}, "a typical top over the free gas": {"r²SCAN+rVV10": 1.77, "r²SCAN": 2.26, "rev-vdW-DF2": 1.95, "PBE0-D3(BJ)": 1.87, "note": "It's over 3 bonds. M and X stay bonded at 1 of them. A doubt at one of them: The path's stretches weren't all joined by saddles' own descents, so it may have a further hump. A doubt at one of them: The path's stretches weren't all joined by saddles' own descents, so it may have a further hump."}, "a typical barrier": {"r²SCAN+rVV10": 1.69, "r²SCAN": 1.69, "rev-vdW-DF2": 1.6, "PBE0-D3(BJ)": 1.67, "note": "It's over 3 bonds. M and X stay bonded at 1 of them. A doubt at one of them: The path's stretches weren't all joined by saddles' own descents, so it may have a further hump. A doubt at one of them: The path's stretches weren't all joined by saddles' own descents, so it may have a further hump."}, "a typical energy of reaction": {"r²SCAN+rVV10": 0.73, "r²SCAN": 1.22, "rev-vdW-DF2": 0.96, "PBE0-D3(BJ)": 0.8, "note": "It's over 3 bonds. M and X stay bonded at 1 of them."}}, "methods_agree_on": {"the sign of the lowest energy of reaction": true, "the sign of a typical energy of reaction": true, "the order of the bonds' tops": true, "the order of their energies of reaction": true}, "bonds": [{"cell": 1, "atoms_M_and_X": [102, 82], "chosen_for": "being typical", "outcome": "The path has one saddle. The barrier counts from another minimum of the molecule's, which lies 0.30 eV under the path's start.", "over_the_free_gas_and_the_bare_film_eV": {"before the top": {"r²SCAN+rVV10": 0.92, "r²SCAN": 1.4, "rev-vdW-DF2": 1.24, "PBE0-D3(BJ)": 0.97}, "top": {"r²SCAN+rVV10": 1.74, "r²SCAN": 2.24, "rev-vdW-DF2": 1.88, "PBE0-D3(BJ)": 1.89}, "products": {"r²SCAN+rVV10": 0.68, "r²SCAN": 1.18, "rev-vdW-DF2": 0.94, "PBE0-D3(BJ)": 0.79}}, "barrier_eV": {"r²SCAN+rVV10": 0.82, "r²SCAN": 0.84, "rev-vdW-DF2": 0.64, "PBE0-D3(BJ)": 0.92}, "r²SCAN+rVV10": {"zero-point_energies_to_add_eV": {"before the top": 0.17, "top": 0.03, "products": 0.11}, "top's_imaginary_wavenumber_with_the_rest_of_the_film_held_per_cm": 677, "bare_film": {"M's_neighbours_Å": "O 1.61, O 1.62, O 1.62, O 1.63", "X's_neighbours_Å": "Si 1.60, Si 1.62", "angles_at_X_from_M_degrees": [133], "distances_Å": {"M–X": 1.62}, "Bader_charges": {"M": 3.25, "X": -1.62}, "gap_at_Γ_eV": {"r²SCAN+rVV10": 4.64, "PBE0-D3(BJ)": 6.57}}, "before the top": {"distances_Å": {"M–X": 1.63, "M–Y": 4.82, "Y–H": 0.98, "X–H": 5.13}, "Bader_charges": {"M": 3.25, "X": -1.63, "Y": -1.23, "H": 0.64}, "Y's_neighbours_Å": "H 0.98, C 1.42", "gap_at_Γ_eV": {"r²SCAN+rVV10": 3.84, "PBE0-D3(BJ)": 5.79}}, "top": {"distances_Å": {"M–X": 2.05, "M–Y": 1.76, "Y–H": 1.13, "X–H": 1.31}, "Bader_charges": {"M": 3.24, "X": -1.52, "Y": -1.34, "H": 0.64}, "gap_at_Γ_eV": {"r²SCAN+rVV10": 4.42, "PBE0-D3(BJ)": 6.34}}, "products": {"distances_Å": {"M–X": 3.13, "M–Y": 1.64, "Y–H": 1.84, "X–H": 0.97}, "Bader_charges": {"M": 3.24, "X": -1.47, "Y": -1.4, "H": 0.67}, "Y's_neighbours_Å": "C 1.44, Si 1.64", "other_bonds_changed": {"made": {"Hf–O": 1}}, "gap_at_Γ_eV": {"r²SCAN+rVV10": 4.28, "PBE0-D3(BJ)": 6.2}}, "atoms_about_M_at_the_top_Å": "Si(M) 0.00 0.00 0.00; O -0.90 -1.04 -0.87; O 0.47 -0.28 1.54; O 1.38 -0.19 -0.89; O(Y) 0.11 1.75 -0.21; H(H) -0.89 1.79 0.32; O(X) -1.71 0.86 0.74; H -0.02 1.51 -2.28; C 0.26 2.27 -1.56; Si -2.98 1.09 -0.22; O -2.35 1.58 -1.67; H 1.29 2.57 -1.71; H -0.38 3.14 -1.65; O 3.00 2.05 0.18; O -3.92 -0.19 -0.49; Si 2.22 3.29 0.96; O 1.11 4.09 0.13; O -3.89 2.38 0.24; O -1.61 4.64 0.02", "rates": {"25 °C": {"log10_prefactor_per_s": 15.1, "log10_rate_once_there_per_s": 1.2, "log10_rate_at_1_bar_per_s": -27.0, "its_range_over_the_methods": [-35.4, -27.0], "free_energy_of_reaction_eV": 1.36}, "400 °C": {"log10_prefactor_per_s": 13.9, "log10_rate_once_there_per_s": 7.8, "log10_rate_at_1_bar_per_s": -10.5, "its_range_over_the_methods": [-14.2, -10.5], "free_energy_of_reaction_eV": 2.11}, "900 °C": {"log10_prefactor_per_s": 13.6, "log10_rate_once_there_per_s": 10.0, "log10_rate_at_1_bar_per_s": -4.7, "its_range_over_the_methods": [-6.8, -4.7], "free_energy_of_reaction_eV": 3.04}}}}, {"cell": 1, "atoms_M_and_X": [106, 34], "chosen_for": "being typical", "outcome": "The path has 2 saddles. The molecule rests on another atom than M, and the barrier includes its move from there, where it may split more easily.", "over_the_free_gas_and_the_bare_film_eV": {"before the top": {"r²SCAN+rVV10": -0.5, "r²SCAN": -0.03, "rev-vdW-DF2": -0.22, "PBE0-D3(BJ)": -0.41}, "top": {"r²SCAN+rVV10": 1.6, "r²SCAN": 2.07, "rev-vdW-DF2": 1.79, "PBE0-D3(BJ)": 1.7}, "products": {"r²SCAN+rVV10": 0.74, "r²SCAN": 1.24, "rev-vdW-DF2": 0.95, "PBE0-D3(BJ)": 0.83}}, "barrier_eV": {"r²SCAN+rVV10": 2.11, "r²SCAN": 2.1, "rev-vdW-DF2": 2.01, "PBE0-D3(BJ)": 2.11}, "r²SCAN+rVV10": {"zero-point_energies_to_add_eV": {"before the top": 0.14, "top": 0.02, "products": 0.07}, "top's_imaginary_wavenumber_with_the_rest_of_the_film_held_per_cm": 951, "each_step's_start,_saddle_and_end_over_the_path's_start,_at_the_search's_settings,_eV": [[0.0, 2.11, 1.48], [1.53, 1.6, 1.25]], "bare_film": {"M's_neighbours_Å": "O 1.63, O 1.63, O 1.65, O 1.66", "X's_neighbours_Å": "Si 1.66, Hf 2.11, Hf 2.12", "angles_at_X_from_M_degrees": [100, 101], "distances_Å": {"M–X": 1.66}, "Bader_charges": {"M": 3.21, "X": -1.45}, "gap_at_Γ_eV": {"r²SCAN+rVV10": 4.64, "PBE0-D3(BJ)": 6.57}}, "before the top": {"distances_Å": {"M–X": 1.66, "M–Y": 2.8, "Y–H": 0.99, "X–H": 3.31}, "Bader_charges": {"M": 3.22, "X": -1.44, "Y": -1.24, "H": 0.66}, "Y's_neighbours_Å": "H 0.99, C 1.47, Hf 2.26", "other_bonds_changed": {"made": {"Hf–O(Y)": 1}}, "gap_at_Γ_eV": {"r²SCAN+rVV10": 4.71, "PBE0-D3(BJ)": 6.65}}, "top": {"distances_Å": {"M–X": 1.78, "M–Y": 1.83, "Y–H": 1.38, "X–H": 1.09}, "Bader_charges": {"M": 3.22, "X": -1.43, "Y": -1.31, "H": 0.66}, "gap_at_Γ_eV": {"r²SCAN+rVV10": 4.59, "PBE0-D3(BJ)": 6.5}}, "products": {"distances_Å": {"M–X": 3.25, "M–Y": 1.73, "Y–H": 2.69, "X–H": 0.97}, "Bader_charges": {"M": 3.22, "X": -1.3, "Y": -1.37, "H": 0.65}, "Y's_neighbours_Å": "C 1.44, Si 1.73, Hf 2.20", "other_bonds_changed": {"made": {"Hf–O": 2, "Hf–O(Y)": 1, "O–Si(M)": 1}, "parted": {"Hf–O": 1}}, "gap_at_Γ_eV": {"r²SCAN+rVV10": 4.68, "PBE0-D3(BJ)": 6.63}}, "atoms_about_M_at_the_top_Å": "Si(M) 0.00 0.00 0.00; O -0.51 0.06 -1.58; O 0.52 -1.09 1.19; O -1.52 0.46 0.65; O(X) 0.66 1.50 0.71; O(Y) 1.75 0.09 -0.55; H(H) 1.55 1.26 0.15; O -1.40 -2.16 -0.85; C 1.98 0.83 -1.76; H 1.23 1.62 -1.88; Si -1.47 -1.11 -2.10; Hf 1.72 0.32 2.33; Hf -0.88 2.36 1.80; H 1.91 0.14 -2.60; H 2.95 1.30 -1.67; O 3.15 1.56 1.82; O 0.79 2.41 3.11; O 3.59 -1.62 -2.18", "rates": {"25 °C": {"log10_prefactor_per_s": 14.5, "log10_rate_once_there_per_s": -21.1, "log10_rate_at_1_bar_per_s": -24.4, "its_range_over_the_methods": [-32.4, -24.4], "free_energy_of_reaction_eV": 1.37}, "400 °C": {"log10_prefactor_per_s": 13.6, "log10_rate_once_there_per_s": -2.2, "log10_rate_at_1_bar_per_s": -9.1, "its_range_over_the_methods": [-12.7, -9.1], "free_energy_of_reaction_eV": 2.08}, "900 °C": {"log10_prefactor_per_s": 13.3, "log10_rate_once_there_per_s": 4.3, "log10_rate_at_1_bar_per_s": -3.8, "its_range_over_the_methods": [-5.8, -3.8], "free_energy_of_reaction_eV": 2.97}}}, "doubts": ["Some of these results are doubtful; see the notes after them."], "notes_on_the_results": {"doubts": ["The path's stretches weren't all joined by saddles' own descents, so it may have a further hump."]}}, {"cell": 2, "atoms_M_and_X": [92, 51], "chosen_for": "being typical", "outcome": "The path has 2 saddles. The barrier counts from another minimum of the molecule's, which lies 0.20 eV under the path's start. That one's relaxation stopped short of convergence, with a largest force of 0.04 eV/Å. The molecule rests on another atom than M, and the barrier includes its move from there, where it may split more easily. M and X stay bonded in the products.", "over_the_free_gas_and_the_bare_film_eV": {"before the top": {"r²SCAN+rVV10": -0.15, "r²SCAN": 0.35, "rev-vdW-DF2": 0.04, "PBE0-D3(BJ)": 0.03}, "top": {"r²SCAN+rVV10": 1.98, "r²SCAN": 2.47, "rev-vdW-DF2": 2.19, "PBE0-D3(BJ)": 2.02}, "products": {"r²SCAN+rVV10": 0.76, "r²SCAN": 1.25, "rev-vdW-DF2": 1.0, "PBE0-D3(BJ)": 0.78}}, "barrier_eV": {"r²SCAN+rVV10": 2.13, "r²SCAN": 2.12, "rev-vdW-DF2": 2.16, "PBE0-D3(BJ)": 1.98}, "r²SCAN+rVV10": {"zero-point_energies_to_add_eV": {"before the top": 0.11, "top": 0.13, "products": 0.14}, "top's_imaginary_wavenumber_with_the_rest_of_the_film_held_per_cm": 129, "each_step's_start,_saddle_and_end_over_the_path's_start,_at_the_search's_settings,_eV": [[0.0, 1.38, 1.32], [1.32, 1.91, 0.69]], "bare_film": {"M's_neighbours_Å": "O 1.60, O 1.63, O 1.64, O 1.65", "X's_neighbours_Å": "Si 1.63, Hf 2.09", "angles_at_X_from_M_degrees": [137], "distances_Å": {"M–X": 1.63}, "Bader_charges": {"M": 3.24, "X": -1.51}, "gap_at_Γ_eV": {"r²SCAN+rVV10": 4.76, "PBE0-D3(BJ)": 6.71}}, "before the top": {"distances_Å": {"M–X": 1.64, "M–Y": 4.06, "Y–H": 1.06, "X–H": 4.3}, "Bader_charges": {"M": 3.24, "X": -1.52, "Y": -1.23, "H": 0.65}, "Y's_neighbours_Å": "H 1.06, C 1.44, Hf 2.13", "other_bonds_changed": {"made": {"Hf–O(Y)": 1}, "parted": {"Hf–O": 1}}, "gap_at_Γ_eV": {"r²SCAN+rVV10": 4.7, "PBE0-D3(BJ)": 6.63}}, "top": {"distances_Å": {"M–X": 1.71, "M–Y": 2.79, "Y–H": 2.98, "X–H": 1.01}, "Bader_charges": {"M": 3.23, "X": -1.49, "Y": -1.43, "H": 0.66}, "other_bonds_changed": {"made": {"Hf–O": 1, "Si–O(Y)": 1}}, "gap_at_Γ_eV": {"r²SCAN+rVV10": 4.36, "PBE0-D3(BJ)": 6.29}}, "products": {"distances_Å": {"M–X": 1.76, "M–Y": 1.92, "Y–H": 2.8, "X–H": 1.01}, "Bader_charges": {"M": 3.24, "X": -1.47, "Y": -1.43, "H": 0.65}, "Y's_neighbours_Å": "C 1.40, Si 1.76, Si 1.92", "other_bonds_changed": {"made": {"Hf–C": 1, "Hf–O": 1, "Si–O(Y)": 1}}, "gap_at_Γ_eV": {"r²SCAN+rVV10": 4.62, "PBE0-D3(BJ)": 6.56}}, "atoms_about_M_at_the_top_Å": "Si(M) 0.00 0.00 0.00; O -1.20 1.03 0.10; O 1.18 0.56 -0.95; O 0.59 -0.61 1.38; O(X) -0.47 -1.35 -0.95; H(H) -1.31 -1.08 -1.42; H -2.52 -0.72 -0.19; Si 2.14 -0.59 -1.63; O(Y) -1.74 -1.60 1.49; Si -0.25 -1.87 2.24; O 2.19 -1.89 -0.63; C -2.63 -1.61 0.40; O -2.05 -0.18 -2.50; O 1.45 -1.34 -2.90; H -2.50 -2.50 -0.23; Hf 0.66 -3.13 -1.79; Hf -0.49 -0.72 -3.68; O -0.19 -1.34 3.76; H -3.64 -1.61 0.80; O -0.06 -4.14 -0.24; O -0.58 -2.79 -3.38; Si -3.63 -0.55 -2.66; O -1.05 -3.42 2.80; O -2.91 -0.92 3.95; Hf -2.99 -4.12 2.13", "rates": {"25 °C": {"log10_prefactor_per_s": 12.1, "log10_rate_once_there_per_s": -23.9, "log10_rate_at_1_bar_per_s": -32.9, "its_range_over_the_methods": [-41.3, -32.9], "free_energy_of_reaction_eV": 1.49}, "400 °C": {"log10_prefactor_per_s": 12.4, "log10_rate_once_there_per_s": -3.5, "log10_rate_at_1_bar_per_s": -13.3, "its_range_over_the_methods": [-17.1, -13.3], "free_energy_of_reaction_eV": 2.3}, "900 °C": {"log10_prefactor_per_s": 12.6, "log10_rate_once_there_per_s": 3.4, "log10_rate_at_1_bar_per_s": -6.6, "its_range_over_the_methods": [-8.7, -6.6], "free_energy_of_reaction_eV": 3.36}}}, "doubts": ["Some of these results are doubtful; see the notes after them."], "notes_on_the_results": {"doubts": ["The path's stretches weren't all joined by saddles' own descents, so it may have a further hump."]}}, {"cell": 2, "atoms_M_and_X": [106, 62], "chosen_for": "low products", "outcome": "The path has one saddle. The barrier counts from another minimum of the molecule's, which lies 0.26 eV under the path's start. The molecule rests on another atom than M, and the barrier includes its move from there, where it may split more easily. The products' lowest form is 0.79 eV under the path's own end. M and X are still bonded at the path's end, so any barrier to their parting isn't included.", "over_the_free_gas_and_the_bare_film_eV": {"before the top": {"r²SCAN": 0.6, "rev-vdW-DF2": 0.42, "PBE0-D3(BJ)": 0.23}, "top": {"r²SCAN+rVV10": 0.69, "r²SCAN": 1.17, "rev-vdW-DF2": 0.88, "PBE0-D3(BJ)": 0.82}, "products": {"r²SCAN+rVV10": -1.06, "r²SCAN": -0.59, "rev-vdW-DF2": -0.76, "PBE0-D3(BJ)": -0.93}}, "barrier_eV": {"r²SCAN": 0.58, "rev-vdW-DF2": 0.46, "PBE0-D3(BJ)": 0.59}, "r²SCAN+rVV10": {"zero-point_energies_to_add_eV": {"before the top": 0.16, "top": 0.01, "products": 0.09}, "top's_imaginary_wavenumber_with_the_rest_of_the_film_held_per_cm": 1010, "bare_film": {"M's_neighbours_Å": "O 1.59, O 1.60, O 1.65, O 1.66", "X's_neighbours_Å": "Si 1.59, Hf 2.01", "angles_at_X_from_M_degrees": [103], "distances_Å": {"M–X": 1.59}, "Bader_charges": {"M": 3.23, "X": -1.45}, "gap_at_Γ_eV": {"r²SCAN+rVV10": 4.76, "PBE0-D3(BJ)": 6.71}}, "before the top": {"distances_Å": {"M–X": 1.59, "M–Y": 3.45, "Y–H": 0.98, "X–H": 3.14}, "Bader_charges": {"M": 3.22, "X": -1.47, "Y": -1.23, "H": 0.65}, "Y's_neighbours_Å": "H 0.98, C 1.45, Hf 2.36, Hf 2.45", "other_bonds_changed": {"made": {"Hf–O(Y)": 2}}, "gap_at_Γ_eV": {"r²SCAN+rVV10": 4.68, "PBE0-D3(BJ)": 6.63}}, "top": {"distances_Å": {"M–X": 1.73, "M–Y": 1.82, "Y–H": 1.18, "X–H": 1.26}, "Bader_charges": {"M": 3.24, "X": -1.41, "Y": -1.31, "H": 0.64}, "gap_at_Γ_eV": {"r²SCAN+rVV10": 4.76, "PBE0-D3(BJ)": 6.71}}, "products": {"distances_Å": {"M–X": 3.59, "M–Y": 1.63, "Y–H": 2.59, "X–H": 0.97}, "Bader_charges": {"M": 3.23, "X": -1.31, "Y": -1.4, "H": 0.64}, "Y's_neighbours_Å": "C 1.45, Si 1.63, Hf 2.27", "other_bonds_changed": {"made": {"Hf–O(X)": 1, "Hf–O(Y)": 1}, "parted": {"Hf–O": 1}}, "gap_at_Γ_eV": {"r²SCAN+rVV10": 4.75, "PBE0-D3(BJ)": 6.68}}, "atoms_about_M_at_the_top_Å": "Si(M) 0.00 0.00 0.00; O -0.67 0.64 -1.35; O 1.30 -0.91 -0.51; O -1.09 -1.30 0.11; O(X) 0.11 0.01 1.73; O(Y) 0.90 1.53 0.37; H(H) 0.74 1.06 1.44; H -0.92 2.44 -0.11; C 0.08 2.72 0.22; O -2.51 0.93 1.08; Hf 0.44 -2.74 -0.83; Hf -1.74 -0.53 2.28; Hf 3.07 0.15 -0.96; H -0.03 3.17 1.19; H 0.54 3.37 -0.51; O 3.19 2.06 -0.96; O -1.74 0.38 3.99", "rates": {"25 °C": {"log10_prefactor_per_s": 15.4, "log10_rate_once_there_per_s": 5.8, "log10_rate_at_1_bar_per_s": -8.5, "its_range_over_the_methods": [-16.8, -8.5], "free_energy_of_reaction_eV": -0.42}, "400 °C": {"log10_prefactor_per_s": 14.3, "log10_rate_once_there_per_s": 10.0, "log10_rate_at_1_bar_per_s": -2.0, "its_range_over_the_methods": [-5.6, -2.0], "free_energy_of_reaction_eV": 0.28}, "900 °C": {"log10_prefactor_per_s": 14.0, "log10_rate_once_there_per_s": 11.5, "log10_rate_at_1_bar_per_s": 0.4, "its_range_over_the_methods": [-1.7, 0.4], "free_energy_of_reaction_eV": 1.16}}}}, {"cell": 3, "atoms_M_and_X": [96, 24], "chosen_for": "a low top", "outcome": "The path has 2 saddles. The barrier counts from another minimum of the molecule's, which lies 0.31 eV under the path's start. That minimum was found close by in another search, which may not be among these runs. The molecule rests on another atom than M, and the barrier includes its move from there, where it may split more easily. M and X stay bonded in the products.", "over_the_free_gas_and_the_bare_film_eV": {"before the top": {"r²SCAN+rVV10": -1.06, "r²SCAN": -0.58, "rev-vdW-DF2": -0.7, "PBE0-D3(BJ)": -0.97}, "top": {"r²SCAN+rVV10": 0.57, "r²SCAN": 1.04, "rev-vdW-DF2": 0.88, "PBE0-D3(BJ)": 0.64}, "products": {"r²SCAN+rVV10": -0.17, "r²SCAN": 0.31, "rev-vdW-DF2": 0.05, "PBE0-D3(BJ)": -0.09}}, "barrier_eV": {"r²SCAN+rVV10": 1.63, "r²SCAN": 1.62, "rev-vdW-DF2": 1.58, "PBE0-D3(BJ)": 1.61}, "r²SCAN+rVV10": {"zero-point_energies_to_add_eV": {"before the top": 0.14, "top": 0.01, "products": 0.08}, "top's_imaginary_wavenumber_with_the_rest_of_the_film_held_per_cm": 187, "each_step's_start,_saddle_and_end_over_the_path's_start,_at_the_search's_settings,_eV": [[0.0, 1.34, 0.34], [0.83, 0.93, 0.58]], "bare_film": {"M's_neighbours_Å": "O 1.59, O 1.62, O 1.62, O 1.65", "X's_neighbours_Å": "Si 1.62, Hf 2.02, Hf 2.45", "angles_at_X_from_M_degrees": [93, 171], "distances_Å": {"M–X": 1.62}, "Bader_charges": {"M": 3.24, "X": -1.5}, "gap_at_Γ_eV": {"r²SCAN+rVV10": 4.79, "PBE0-D3(BJ)": 6.72}}, "before the top": {"distances_Å": {"M–X": 1.61, "M–Y": 3.63, "Y–H": 0.99, "X–H": 4.52}, "Bader_charges": {"M": 3.24, "X": -1.5, "Y": -1.26, "H": 0.68}, "Y's_neighbours_Å": "H 0.99, C 1.44, Hf 2.20", "other_bonds_changed": {"made": {"Hf–O(Y)": 1}}, "gap_at_Γ_eV": {"r²SCAN+rVV10": 4.85, "PBE0-D3(BJ)": 6.79}}, "top": {"distances_Å": {"M–X": 1.68, "M–Y": 2.77, "Y–H": 1.48, "X–H": 1.08}, "Bader_charges": {"M": 3.24, "X": -1.47, "Y": -1.23, "H": 0.66}, "other_bonds_changed": {"made": {"Hf–O(Y)": 1}, "parted": {"Hf–O(X)": 1}}, "gap_at_Γ_eV": {"r²SCAN+rVV10": 4.17, "PBE0-D3(BJ)": 6.13}}, "products": {"distances_Å": {"M–X": 1.74, "M–Y": 1.94, "Y–H": 3.44, "X–H": 0.99}, "Bader_charges": {"M": 3.24, "X": -1.46, "Y": -1.28, "H": 0.67}, "Y's_neighbours_Å": "C 1.45, Si 1.94, Hf 2.01", "other_bonds_changed": {"made": {"Hf–O": 1, "Hf–O(Y)": 1}, "parted": {"Hf–O": 2, "Hf–O(X)": 1}}, "gap_at_Γ_eV": {"r²SCAN+rVV10": 4.78, "PBE0-D3(BJ)": 6.76}}, "atoms_about_M_at_the_top_Å": "Si(M) 0.00 0.00 0.00; O 1.41 0.73 0.01; O -0.27 -0.71 1.41; O -1.21 1.00 -0.38; O(X) 0.17 -1.06 -1.29; H(H) 0.58 -0.29 -1.93; O(Y) 0.34 1.04 -2.55; H 0.25 2.78 -1.40; C 0.83 2.32 -2.20; Hf -1.72 1.03 -2.63; H 1.87 2.26 -1.86; O -2.20 -0.98 -2.82; Hf -0.66 -2.31 -2.83; O 0.94 -1.44 -3.74; H 0.76 2.98 -3.07; O -1.13 0.45 -4.55", "rates": {"25 °C": {"log10_prefactor_per_s": 14.9, "log10_rate_once_there_per_s": -12.6, "log10_rate_at_1_bar_per_s": -12.6, "its_range_over_the_methods": [-14.7, -12.2], "free_energy_of_reaction_eV": 0.48}, "400 °C": {"log10_prefactor_per_s": 13.9, "log10_rate_once_there_per_s": 1.8, "log10_rate_at_1_bar_per_s": -1.3, "its_range_over_the_methods": [-4.8, -1.3], "free_energy_of_reaction_eV": 1.2}, "900 °C": {"log10_prefactor_per_s": 13.7, "log10_rate_once_there_per_s": 6.7, "log10_rate_at_1_bar_per_s": 0.8, "its_range_over_the_methods": [-1.3, 0.8], "free_energy_of_reaction_eV": 2.12}}}, "doubts": ["Some of these results are doubtful; see the notes after them."], "notes_on_the_results": {"doubts": ["The path's stretches weren't all joined by saddles' own descents, so it may have a further hump."]}}, {"cell": 3, "atoms_M_and_X": [101, 34], "chosen_for": "a low top", "outcome": "By DFT, the molecule splits at another bond first, so only these products are given, as DFT relaxed them from the potential's. M and X stay bonded in the products.", "over_the_free_gas_and_the_bare_film_eV": {"products": {"r²SCAN+rVV10": -0.82, "r²SCAN": -0.35, "rev-vdW-DF2": -0.54, "PBE0-D3(BJ)": -0.8}}, "r²SCAN+rVV10": {"zero-point_energies_to_add_eV": {"products": 0.11}, "bare_film": {"M's_neighbours_Å": "O 1.60, O 1.61, O 1.61, O 1.68", "X's_neighbours_Å": "Si 1.60, Si 1.68", "angles_at_X_from_M_degrees": [130], "distances_Å": {"M–X": 1.6}, "Bader_charges": {"M": 3.25, "X": -1.63}, "gap_at_Γ_eV": {"r²SCAN+rVV10": 4.79, "PBE0-D3(BJ)": 6.72}}, "products": {"distances_Å": {"M–X": 1.87, "M–Y": 1.63, "Y–H": 2.85, "X–H": 1.0}, "Bader_charges": {"M": 3.26, "X": -1.53, "Y": -1.4, "H": 0.67}, "Y's_neighbours_Å": "C 1.42, Si 1.63", "gap_at_Γ_eV": {"r²SCAN+rVV10": 4.9, "PBE0-D3(BJ)": 6.85}}, "atoms_about_M_in_the_products_Å": "Si(M) 0.00 0.00 0.00; O -1.27 -0.71 -0.74; O(Y) 0.93 -0.94 0.96; O 0.28 1.60 -0.26; O 1.24 -0.22 -1.29; O(X) -1.05 0.51 1.46; H(H) -0.61 1.22 2.00; C 0.73 -1.29 2.32; Si 2.30 -1.47 -1.23; H -0.26 -1.70 2.50; H 0.93 -0.43 2.97; Si -2.40 -0.07 2.38; O 1.47 -2.86 -1.04; H 1.48 -2.06 2.50; O -2.43 -1.65 2.28; O 3.53 -1.15 -0.27; O -0.37 2.39 3.22; O -3.61 0.80 1.79; O -1.96 0.46 3.85; Si 0.65 3.68 3.16; Si -1.41 1.89 4.38", "rates": {"25 °C": {"free_energy_of_reaction_eV": -0.15}, "400 °C": {"free_energy_of_reaction_eV": 0.58}, "900 °C": {"free_energy_of_reaction_eV": 1.51}}}}, {"cell": 3, "atoms_M_and_X": [103, 62], "chosen_for": "a low top", "outcome": "The path has one saddle. The barrier counts from another minimum of the molecule's, which lies 0.85 eV under the path's start. The molecule rests on another atom than M, and the barrier includes its move from there, where it may split more easily. M and X stay bonded in the products.", "over_the_free_gas_and_the_bare_film_eV": {"before the top": {"r²SCAN+rVV10": -1.35, "r²SCAN": -0.86, "rev-vdW-DF2": -1.11, "PBE0-D3(BJ)": -1.19}, "top": {"r²SCAN+rVV10": 0.3, "r²SCAN": 0.75, "rev-vdW-DF2": 0.44, "PBE0-D3(BJ)": 0.39}, "products": {"r²SCAN+rVV10": -0.43, "r²SCAN": 0.06, "rev-vdW-DF2": -0.25, "PBE0-D3(BJ)": -0.3}}, "barrier_eV": {"r²SCAN+rVV10": 1.65, "r²SCAN": 1.61, "rev-vdW-DF2": 1.55, "PBE0-D3(BJ)": 1.58}, "r²SCAN+rVV10": {"zero-point_energies_to_add_eV": {"before the top": 0.11, "top": -0.03, "products": 0.09}, "top's_imaginary_wavenumber_with_the_rest_of_the_film_held_per_cm": 699, "bare_film": {"M's_neighbours_Å": "O 1.60, O 1.61, O 1.62, O 1.72", "X's_neighbours_Å": "Si 1.60, Hf 1.99", "angles_at_X_from_M_degrees": [151], "distances_Å": {"M–X": 1.6}, "Bader_charges": {"M": 3.23, "X": -1.48}, "gap_at_Γ_eV": {"r²SCAN+rVV10": 4.79, "PBE0-D3(BJ)": 6.72}}, "before the top": {"distances_Å": {"M–X": 1.6, "M–Y": 5.6, "Y–H": 0.97, "X–H": 5.62}, "Bader_charges": {"M": 3.23, "X": -1.48, "Y": -1.24, "H": 0.65}, "Y's_neighbours_Å": "H 0.97, C 1.46, Hf 2.31", "other_bonds_changed": {"made": {"Hf–O(Y)": 1}}, "gap_at_Γ_eV": {"r²SCAN+rVV10": 4.9, "PBE0-D3(BJ)": 6.84}}, "top": {"distances_Å": {"M–X": 1.73, "M–Y": 1.79, "Y–H": 1.32, "X–H": 1.14}, "Bader_charges": {"M": 3.23, "X": -1.43, "Y": -1.34, "H": 0.63}, "gap_at_Γ_eV": {"r²SCAN+rVV10": 4.24, "PBE0-D3(BJ)": 6.2}}, "products": {"distances_Å": {"M–X": 1.75, "M–Y": 1.76, "Y–H": 2.3, "X–H": 0.98}, "Bader_charges": {"M": 3.23, "X": -1.41, "Y": -1.36, "H": 0.64}, "Y's_neighbours_Å": "C 1.43, Si 1.76, Hf 2.27", "other_bonds_changed": {"made": {"Hf–O(Y)": 1}}, "gap_at_Γ_eV": {"r²SCAN+rVV10": 4.6, "PBE0-D3(BJ)": 6.6}}, "atoms_about_M_at_the_top_Å": "Si(M) 0.00 0.00 0.00; O -0.99 0.46 -1.18; O 1.42 0.80 0.15; O(X) -0.56 -1.16 1.15; O(Y) 0.75 -1.51 -0.59; H(H) 0.08 -1.83 0.50; O -0.82 1.35 1.08; Hf -1.61 2.32 -0.73; C 0.51 -2.32 -1.73; H -0.15 -1.81 -2.44; O 2.67 -1.07 1.64; H 0.07 -3.27 -1.41; H 1.47 -2.55 -2.20; Hf -1.11 -2.22 2.81; O 0.93 -1.89 3.44; O 0.01 -3.85 1.65", "rates": {"25 °C": {"log10_prefactor_per_s": 15.4, "log10_rate_once_there_per_s": -12.5, "log10_rate_at_1_bar_per_s": -12.5, "its_range_over_the_methods": [-12.5, -10.9], "free_energy_of_reaction_eV": 0.23}, "400 °C": {"log10_prefactor_per_s": 14.2, "log10_rate_once_there_per_s": 1.9, "log10_rate_at_1_bar_per_s": 1.4, "its_range_over_the_methods": [-1.8, 1.4], "free_energy_of_reaction_eV": 0.97}, "900 °C": {"log10_prefactor_per_s": 13.9, "log10_rate_once_there_per_s": 6.8, "log10_rate_at_1_bar_per_s": 2.7, "its_range_over_the_methods": [0.8, 2.7], "free_energy_of_reaction_eV": 1.91}}}}], "run_times": ["r²SCAN+rVV10 relaxation of the film alone, in VASP, 3 runs (108 atoms): 361 to 947 s each on 16 vCPUs (AMD EPYC).", "a search for the reaction's paths with the learned potential PET-MAD and D3(BJ), 3 runs (114 atoms): 4,786 to 7,579 s each on 8 vCPUs (AMD EPYC, Intel Xeon).", "r²SCAN+rVV10 search for the saddle and its two sides, in VASP, with the learned potential PET-MAD choosing the steps, 7 runs (114 atoms): 2,127 to 18,052 s each on 16 vCPUs (AMD EPYC).", "r²SCAN+rVV10 relaxation of the products, in VASP, with the learned potential PET-MAD choosing the steps, 7 runs (114 atoms): 260 to 461 s each on 16 vCPUs (AMD EPYC, Intel Xeon).", "r²SCAN+rVV10 relaxation of the film once the gas is taken out, in VASP, with the learned potential PET-MAD choosing the steps, 7 runs (108 atoms): 381 to 1,186 s each on 16 vCPUs (AMD EPYC, Intel Xeon).", "a search for the molecule's other poses with the learned potential PET-MAD and D3(BJ), 6 runs (114 atoms): 114 to 186 s each on 4 vCPUs (AMD EPYC, Intel Xeon).", "r²SCAN+rVV10 relaxation of the intact molecule, in VASP, with the learned potential PET-MAD choosing the steps (114 atoms): 139 s on 16 vCPUs (AMD EPYC).", "single points in r²SCAN+rVV10, then rev-vdW-DF2, then r²SCAN, then PBE0-D3(BJ), in VASP, 23 runs (6 to 114 atoms): 226 to 5,484 s each on 16 vCPUs (AMD EPYC, Intel Xeon).", "r²SCAN+rVV10 vibrations of the reacting atoms, by finite differences, in VASP, 26 runs (108 to 114 atoms): 777 to 8,324 s each on 16 vCPUs (AMD EPYC, Intel Xeon).", "r²SCAN+rVV10 single points with no spin, opposed spins and as a triplet, in VASP, 13 runs (114 atoms): 1,190 to 4,706 s each on 16 vCPUs (AMD EPYC, Intel Xeon).", "r²SCAN+rVV10 relaxation of the intact molecule, in VASP, with the learned potential PET-MAD choosing the steps (114 atoms): 835 s on 32 vCPUs (Intel Xeon).", "r²SCAN+rVV10 relaxation and vibrations of the free gas, in VASP (6 atoms): 964 s on 16 vCPUs (AMD EPYC)."]}